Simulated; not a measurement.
{"material": "amorphous SiO₂/largely crystalline HfO₂ with an oxide layer of 75% Gd and 25% Ba", "family": "dipole layers between amorphous silica and largely crystalline hafnia", "design": {"dopant": "Ba", "codopant": "Gd", "share": 75}, "added_cations_1e14_per_cm2": {"Ba": 1.81, "Gd": 5.44}, "method": "Learned potentials made this structure. NEP89 quenched the two films, and PET-MAD relaxed them, and then, with every mass set to 25 u, melted the middle of the stack at 5000 K, held it at 3200 K for 4.5 ps, cooled it to 1400 K in 9 ps and then to 100 K, and relaxed it. r²SCAN in VASP at 420 eV (PAW, Γ point, dipole correction) then relaxed it for up to 12 steps, towards 0.12 eV/Å. Atoms tagged 0 stayed where the potentials put them, and those tagged 2 moved as one body. A threshold shift is the vacuum step of a blank, which is the same stack with a layer of HfO₂, less this stack's. The learned potential is poor for open 4f shells, so it melted Y in place of Gd, and only the DFT relaxation tells the two apart. There Gd is trivalent, with its 4f electrons held in the core, so their levels are left out of the gap. Our DFT code has no PAW file of Eu, Gd or Yb with 4f in the core, so VASP calculated these cells. The undoped ones are our DFT code's.", "check_against_measurements": "This method missed its check: for six elements, differences between mean shifts were 0.32 V off, where 0.25 was allowed and predicting no change gives 0.44. That supports a large change's direction, and not its size. The other quantities are unchecked. No measured shift was compared for Ba. Measured with Gd alone, in other stacks: about −0.35 V from a cap of unknown dose, though +0.11 V without the gate's silicon overlayer (Caraveo-Frescas et al., Applied Physics Letters, 2012).", "limits": "There is no silicon channel, gate metal or fixed charge, and the layer was put at the interface by hand. The potentials have no explicit long-range electrostatics. PET-MAD's energies favour large dipoles more than r²SCAN's do, so it probably exaggerates differences between layers. The slab's free faces can set its gap. The melt's height is fixed by an assumed volume for each oxide, which the added thickness mostly repeats.", "note": "This is one small glass. Its step scatters from glass to glass by 0.6 to 1.2 V, depending on the layer, so only the mean of many is a prediction. A state's shares are of its weight inside VASP's PAW spheres, and another division would give other shares.", "zero_of_the_shifts": "The blank only adds HfO₂ to HfO₂, which should shift nothing, yet its vacuum step lies 0.26 ± 0.05 V from that of the stack with no layer, for an unknown cause. So the zero of these shifts is unsure by about that much, and those from the blank were mostly more negative than the measured ones.", "threshold_shift_of_all_cells_V": {"mean": -0.857, "standard_error": 0.074, "cells": 128, "mean_from_the_stack_with_no_layer": -0.592}, "r2SCAN": {"vacuum_step_hafnia_less_silica_eV": 1.351, "slab_gap_eV": 2.862, "highest_filled_state_shares": {"O": 0.95, "Si": 0.0, "Hf": 0.05, "Gd": 0.0, "Ba": 0.0}, "lowest_empty_state_shares": {"O": 0.64, "Si": 0.34, "Hf": 0.0, "Gd": 0.02, "Ba": 0.0}, "threshold_shift_V": -2.125, "largest_force_left_eV_per_angstrom": 0.336, "dopants": {"Ba": {"effective_coordination_number": 5.55, "oxygen_bond_angstrom": 2.733, "share_of_its_oxygens_on_Si": 0.75, "share_of_its_oxygens_on_Hf": 0.33}, "Gd": {"effective_coordination_number": 5.2, "oxygen_bond_angstrom": 2.274, "share_of_its_oxygens_on_Si": 0.44, "share_of_its_oxygens_on_Hf": 0.6}}, "Si_O_Si_bridges": 40, "oxygens_on_one_Si": 14, "O_O_bonds": 0}, "structure_from_the_learned_potentials": {"cell_angstrom": [10.5, 10.5, 29.0], "elements": "O O O O O O Si O O O O Si O Si O O O O O O Si Si O O O Si O O Si Si O O Si O O O Si Si O O O Si O Si O Si O O O O O Si Si Si O O Si Si O Si O Si O Si O O O Si O O O Si O O O Hf O O O Hf Hf Hf O O O Hf Hf O O O O O O O O O O O Hf O O Hf O Hf O Hf O O Hf Hf O O Hf O O Hf Hf Hf O O O O O Hf Hf Hf O O O O O O Hf O O O Hf Hf O O Hf Hf O O Gd Gd O O O O O Gd Gd O O O Gd Gd Ba O Ba O O", "tags": "1000110101101101010001000110101111010011010010111001100011011011001000101211222212112122121222211111122121122121211221122221211112122112111222121111111111111111111", "positions_angstrom": [[6.542, 7.603, 13.572], [0.661, 9.747, 8.038], [6.392, 0.08, 5.773], [7.056, 6.276, 7.663], [8.409, 1.633, 11.928], [4.555, 3.902, 11.849], [3.548, 4.322, 8.285], [3.894, 1.295, 12.462], [1.014, 5.761, 5.415], [3.132, 9.592, 11.226], [6.018, 2.358, 13.581], [2.032, 4.522, 5.714], [4.55, 6.66, 11.698], [6.898, 9.751, 9.74], [0.21, 8.219, 5.92], [8.761, 10.346, 9.749], [8.786, 9.761, 6.763], [3.632, 5.234, 9.648], [6.623, 9.384, 8.187], [3.448, 2.837, 8.932], [7.683, 5.137, 8.594], [3.445, 10.225, 12.691], [4.848, 4.446, 7.315], [6.923, 8.059, 5.837], [3.56, 4.6, 5.062], [0.615, 7.092, 9.247], [2.315, 5.181, 12.093], [0.083, 6.417, 7.826], [10.226, 9.662, 9.449], [8.781, 2.547, 7.787], [6.732, 8.859, 10.972], [10.244, 4.179, 12.198], [0.374, 6.691, 14.524], [0.586, 5.19, 15.078], [0.452, 0.403, 5.66], [9.927, 8.552, 17.604], [10.4, 6.648, 6.216], [6.131, 1.59, 6.34], [0.624, 5.913, 10.314], [9.88, 8.108, 9.622], [1.228, 3.154, 5.265], [4.535, 2.731, 13.042], [7.602, 1.926, 6.9], [0.953, 1.858, 6.226], [1.976, 8.067, 9.37], [5.069, 4.354, 5.709], [7.466, 4.942, 10.087], [4.647, 9.198, 13.116], [8.786, 2.335, 9.368], [2.431, 1.623, 6.835], [10.278, 2.245, 7.28], [8.866, 8.081, 16.457], [8.134, 1.336, 10.419], [3.51, 1.493, 8.028], [5.62, 2.829, 5.388], [5.017, 1.381, 7.494], [5.031, 7.557, 13.013], [3.793, 5.256, 11.304], [8.871, 6.285, 5.73], [2.318, 9.643, 9.864], [0.86, 10.28, 10.403], [7.275, 6.494, 6.071], [7.75, 3.887, 19.814], [0.661, 5.445, 11.882], [2.263, 4.556, 7.326], [8.531, 4.134, 7.655], [6.63, 0.864, 9.997], [10.399, 9.663, 6.592], [6.222, 5.468, 5.316], [3.064, 0.186, 8.837], [0.227, 6.671, 12.882], [7.186, 9.444, 6.652], [6.78, 4.707, 14.557], [4.083, 10.179, 23.926], [5.632, 1.348, 18.183], [9.391, 7.809, 19.724], [9.319, 2.533, 21.924], [7.579, 7.739, 23.88], [7.585, 10.182, 23.928], [5.83, 3.78, 23.508], [5.887, 2.673, 19.813], [7.582, 1.122, 22.403], [2.443, 1.341, 18.354], [7.51, 1.401, 20.292], [4.081, 2.486, 23.875], [9.197, 2.318, 16.471], [4.085, 6.366, 22.402], [9.332, 0.002, 22.114], [9.427, 6.077, 18.593], [4.08, 4.93, 23.934], [3.992, 9.104, 20.024], [2.325, 2.526, 21.923], [0.586, 4.926, 23.938], [9.327, 7.78, 21.923], [5.834, 0.003, 22.111], [10.156, 3.369, 17.996], [5.824, 6.56, 18.225], [7.762, 9.051, 19.311], [2.376, 2.717, 19.822], [7.524, 6.674, 20.232], [7.908, 3.931, 16.886], [5.835, 9.032, 23.5], [5.828, 2.53, 21.92], [4.083, 5.248, 18.548], [7.58, 4.931, 23.938], [9.331, 2.568, 19.809], [7.375, 1.373, 16.198], [0.576, 2.484, 23.879], [9.329, 3.781, 23.513], [5.866, 7.971, 19.688], [5.834, 5.251, 22.118], [4.129, 1.327, 20.293], [7.582, 6.37, 22.408], [4.116, 6.601, 20.192], [5.563, 9.309, 18.037], [2.336, 9.028, 23.501], [0.586, 6.364, 22.406], [7.238, 0.015, 17.832], [0.642, 3.89, 20.23], [2.341, 7.775, 21.916], [7.575, 2.488, 23.881], [4.089, 7.737, 23.874], [9.334, 5.254, 22.126], [2.299, 7.92, 19.734], [4.082, 1.117, 22.401], [0.718, 5.117, 18.701], [0.689, 6.56, 20.29], [0.576, 9.025, 19.889], [0.536, 1.365, 20.253], [0.591, 7.734, 23.873], [2.445, 9.352, 17.751], [2.334, 5.248, 22.116], [9.333, 9.033, 23.506], [0.271, 0.763, 16.115], [9.008, 1.089, 18.267], [0.584, 10.175, 23.932], [7.533, 5.306, 18.366], [4.001, 0.051, 18.651], [4.106, 3.848, 20.079], [2.33, 0.0, 22.112], [0.581, 1.116, 22.405], [2.332, 3.78, 23.508], [2.305, 6.517, 18.267], [5.835, 7.779, 21.916], [6.024, 3.213, 16.034], [6.13, 6.493, 15.485], [4.262, 6.804, 14.232], [2.281, 10.256, 13.808], [9.212, 2.693, 14.512], [4.459, 5.134, 16.411], [5.762, 4.001, 18.238], [2.891, 5.341, 15.004], [1.486, 9.395, 15.69], [9.785, 7.828, 15.08], [7.827, 9.309, 16.2], [3.548, 3.285, 14.223], [0.56, 0.141, 18.406], [8.049, 3.691, 13.077], [7.201, 10.226, 13.657], [2.411, 4.032, 18.198], [0.992, 2.236, 13.586], [1.777, 7.399, 14.95], [7.969, 6.767, 16.685]]}, "structure_after_r2SCAN": {"cell_angstrom": [10.5, 10.5, 29.0], "elements": "O O O O O O Si O O O O Si O Si O O O O O O Si Si O O O Si O O Si Si O O Si O O O Si Si O O O Si O Si O Si O O O O O Si Si Si O O Si Si O Si O Si O Si O O O Si O O O Si O O O Hf O O O Hf Hf Hf O O O Hf Hf O O O O O O O O O O O Hf O O Hf O Hf O Hf O O Hf Hf O O Hf O O Hf Hf Hf O O O O O Hf Hf Hf O O O O O O Hf O O O Hf Hf O O Hf Hf O O Gd Gd O O O O O Gd Gd O O O Gd Gd Ba O Ba O O", "tags": "1000110101101101010001000110101111010011010010111001100011011011001000101211222212112122121222211111122121122121211221122221211112122112111222121111111111111111111", "positions_angstrom": [[7.026, 7.455, 13.407], [0.661, 9.747, 8.038], [6.392, 0.08, 5.773], [7.056, 6.276, 7.663], [8.747, 1.395, 11.846], [4.92, 3.757, 11.593], [3.548, 4.322, 8.285], [4.301, 1.135, 12.14], [1.014, 5.761, 5.415], [3.522, 9.367, 11.014], [6.378, 2.196, 13.347], [2.032, 4.522, 5.714], [4.942, 6.502, 11.6], [6.956, 9.502, 9.757], [0.21, 8.219, 5.92], [8.917, 10.207, 9.692], [8.786, 9.761, 6.763], [3.817, 5.249, 9.576], [6.623, 9.384, 8.187], [3.448, 2.837, 8.932], [7.683, 5.137, 8.594], [3.939, 10.058, 12.437], [4.848, 4.446, 7.315], [6.923, 8.059, 5.837], [3.56, 4.6, 5.062], [0.787, 6.997, 9.204], [2.671, 5.053, 11.975], [0.083, 6.417, 7.826], [10.388, 9.539, 9.51], [8.781, 2.547, 7.787], [6.957, 8.362, 10.767], [10.73, 3.805, 11.818], [0.756, 6.462, 14.195], [0.981, 5.041, 14.918], [0.452, 0.403, 5.66], [10.592, 8.174, 17.254], [10.4, 6.648, 6.216], [6.131, 1.59, 6.34], [0.994, 5.714, 10.102], [10.099, 7.979, 9.745], [1.228, 3.154, 5.265], [4.912, 2.563, 12.774], [7.602, 1.926, 6.9], [0.953, 1.858, 6.226], [2.124, 8.003, 9.195], [5.069, 4.354, 5.709], [7.575, 4.941, 10.1], [5.152, 9.076, 12.888], [8.657, 2.236, 9.337], [2.431, 1.623, 6.835], [10.278, 2.245, 7.28], [9.428, 7.806, 16.176], [8.26, 1.113, 10.4], [3.51, 1.493, 8.028], [5.62, 2.829, 5.388], [5.017, 1.381, 7.494], [5.508, 7.424, 12.869], [4.144, 5.147, 11.199], [8.871, 6.285, 5.73], [2.502, 9.515, 9.815], [1.067, 10.099, 10.458], [7.275, 6.494, 6.071], [8.387, 3.459, 19.416], [1.037, 5.16, 11.642], [2.263, 4.556, 7.326], [8.531, 4.134, 7.655], [6.731, 0.564, 10.204], [10.399, 9.663, 6.592], [6.222, 5.468, 5.316], [3.064, 0.186, 8.837], [0.393, 6.303, 12.606], [7.186, 9.444, 6.652], [7.314, 4.517, 14.302], [4.714, 9.749, 23.467], [6.166, 1.071, 17.748], [10.046, 7.418, 19.329], [9.951, 2.103, 21.466], [8.211, 7.309, 23.422], [8.217, 9.752, 23.47], [6.462, 3.35, 23.05], [6.484, 2.319, 19.402], [8.213, 0.692, 21.945], [3.068, 0.978, 17.908], [8.034, 0.906, 19.735], [4.712, 2.056, 23.417], [9.775, 2.007, 16.105], [4.717, 5.937, 21.944], [9.964, -0.427, 21.656], [10.059, 5.678, 18.239], [4.711, 4.5, 23.475], [4.603, 8.705, 19.605], [2.957, 2.096, 21.464], [1.217, 4.496, 23.479], [9.959, 7.35, 21.464], [6.466, -0.426, 21.652], [10.81, 3.043, 17.56], [6.427, 6.244, 17.803], [8.423, 8.652, 18.958], [2.994, 2.33, 19.391], [8.13, 6.264, 19.8], [8.508, 3.601, 16.544], [6.466, 8.602, 23.042], [6.46, 2.1, 21.462], [4.693, 4.872, 18.167], [8.212, 4.501, 23.479], [10.021, 2.264, 19.382], [7.973, 1.042, 15.901], [1.207, 2.054, 23.42], [9.961, 3.351, 23.054], [6.5, 7.612, 19.288], [6.465, 4.821, 21.66], [4.736, 0.928, 19.864], [8.214, 5.94, 21.95], [4.72, 6.208, 19.758], [6.235, 9.021, 17.739], [2.968, 8.598, 23.042], [1.218, 5.934, 21.947], [7.853, -0.195, 17.681], [1.254, 3.504, 19.792], [2.973, 7.346, 21.458], [8.206, 2.058, 23.422], [4.721, 7.307, 23.415], [9.965, 4.824, 21.667], [2.94, 7.522, 19.294], [4.714, 0.688, 21.942], [1.351, 4.752, 18.26], [1.367, 6.155, 19.835], [1.225, 8.62, 19.511], [1.181, 0.993, 19.831], [1.222, 7.305, 23.414], [3.084, 8.961, 17.362], [2.965, 4.818, 21.657], [9.965, 8.603, 23.047], [0.768, 0.462, 15.66], [9.688, 0.798, 17.889], [1.215, 9.745, 23.473], [8.162, 4.968, 18.018], [4.609, -0.326, 18.253], [4.706, 3.448, 19.666], [2.962, -0.43, 21.653], [1.213, 0.686, 21.947], [2.963, 3.35, 23.05], [2.929, 6.151, 17.754], [6.466, 7.349, 21.458], [6.576, 2.909, 15.736], [6.631, 6.276, 15.32], [4.73, 6.697, 14.109], [2.764, 10.065, 13.523], [9.709, 2.478, 14.185], [5.039, 4.765, 16.078], [6.404, 3.719, 17.916], [3.319, 5.142, 14.842], [2.004, 9.085, 15.33], [10.263, 7.672, 14.737], [8.405, 9.04, 16.047], [3.864, 3.103, 13.891], [1.18, -0.241, 18.029], [8.529, 3.563, 12.797], [7.775, 10.02, 13.678], [3.036, 3.665, 17.797], [1.458, 1.888, 13.261], [2.203, 7.162, 14.354], [8.61, 6.446, 16.387]]}, "run_times": ["melt and quench of 2 cells with the learned potential PET-MAD, 64 runs (163 atoms): 2,073 to 5,103 s each on 4 vCPUs (AMD EPYC, Intel Xeon).", "r²SCAN relaxation in VASP, 128 runs (163 atoms): 1,079 to 4,768 s each on 16 vCPUs (AMD EPYC, Intel Xeon).", "HSE06 single point in VASP, 4 runs (163 atoms): 1,829 to 2,457 s each on 16 vCPUs (AMD EPYC, Intel Xeon)."]}